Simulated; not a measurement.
{"material": "amorphous Sb₄₈In₂₀Se₃₂", "family": "infrared chalcogenide glasses", "design": {"base": "Sb", "second": "In", "second_percent": 20, "third": "Se", "third_percent": 32, "fourth": null, "fourth_percent": 0}, "nominal_atomic_percent": {"In": 20.0, "Sb": 48.0, "Se": 32.0}, "method": "One cell of this glass, which learned potentials quenched from the melt and DFT then relaxed. One cell's values scatter about the glass's. The melts were cooled under a load, which was chosen to bring six trial glasses near their measured densities. So fast a quench leaves more disorder than a real glass has, and the composition may really crystallise or unmix. The cells were relaxed in r²SCAN+rVV10 at one k-point, without spin, first by VASP and then more tightly by our DFT code, which moved this cell's atoms by up to 0.07 Å. The density, the neighbours, the spectrum and HSE06's levels are our DFT code's, of the cells as it left them. The moduli, the formation energy and any dielectric constant are VASP's, of the cells as VASP had left them. A cell counts as relaxed if no force is over 0.15 eV/Å. A learned potential proposes how the ions follow a strain or a field, and directions in which it slides are pinned. That can leave one cell's modulus a fifth too high. The moduli are Voigt's averages, an upper bound. Neighbours are counted within 0.4 Å of the sum of their covalent radii but not across four-membered rings, and their means are over the atoms. The mean bond length averages each kind of bond's median. The formation energy is from the elements' crystals and molecules, whose runs had their own cutoff and k-meshes, with no correction. The electrons' responses are plain r²SCAN's. The spectrum is our DFT code's, of independent electrons on a 2×2×2 mesh, with the empty bands raised by HSE06's shift. Tauc's line is fitted where α is 100,000 to 400,000 per cm. The index is at 1550 nm, from that spectrum alone. The index leaves out the defects' absorption, below the Tauc gap or under 0.25 eV in r²SCAN. A nearly gapless cell's index can be a fifth from the others'. In plain r²SCAN this cell's gap is 0.37 eV at Γ, but 0.16 eV on the spectrum's mesh, so a gap at Γ overstates its band gap.", "check_against_measurements": {"summary": "Against measurements on chalcogenide films and glasses, this method's mean error, and its root-mean-square error in a change, were: density 3% low and 4% (32 cases, and 1 with no value); Young's modulus 14% low and 20% (32 cases); index 7% high and 11% (18 cases); dielectric constant κ 4% high and 24% (8 cases, and 2 with no value); Tauc gap 22% low and 29% (27 cases). Over amorphous materials of all sorts, they were 1% high and 2% for 50 bond lengths, and 1% high and 13% for 53 coordination numbers. Between like materials the Tauc gap did no better than predicting no change. There were too few cases to judge dielectric constant κ. No formation energy or thermal conductivity was compared. The check didn't have our DFT code's relaxation, spectra and levels, so the errors with those are untested.", "properties": {"density": {"bar": "met", "least_change_taken_as_resolved": "10%"}, "Young's modulus": {"bar": "missed, with an error in a change of 20%, against a bar of 13% and 44% for predicting no change", "least_change_taken_as_resolved": "22%"}, "refractive index": {"bar": "missed, with an error in a change of 11%, against a bar of 3.5% and 22% for predicting no change", "least_change_taken_as_resolved": "13%"}, "mean bond length": {"bar": "missed, with an error in a change of 2.7% among films, against a bar of 2% and 22% for predicting no change", "least_change_taken_as_resolved": "4%"}, "mean coordination number": {"bar": "missed, with an error in a change of 13% (15% among films), against a bar of 10% and 69% for predicting no change", "least_change_taken_as_resolved": "17%"}}, "failed": {"Tauc gap, between like materials": "an error in a change of 29%, against a bar of 9% and 24% for predicting no change"}}, "atoms_in_the_cell": {"In": 20, "Sb": 48, "Se": 32}, "density_g_per_cm3": 5.873, "youngs_modulus_gpa": null, "mean_coordination": 3.2, "mean_bond_length_angstrom": 2.773, "formation_energy_ev_per_atom": -0.172, "refractive_index": 4.792, "tauc_gap_ev": 0.397, "bulk_modulus_gpa": null, "shear_modulus_gpa": null, "hse06_gap_between_levels_at_gamma_ev": 0.523, "failures": ["It gave no response to a field. As VASP had left it, its gap in r²SCAN is under 0.25 eV, which is too narrow for a finite field."], "structure_from_the_learned_potential": {"cubic_cell_side_angstrom": 14.248, "positions_angstrom": {"In": [[2.399, 9.733, 13.477], [5.347, 0.959, 3.627], [0.428, 8.929, 3.403], [4.693, 12.612, 0.077], [13.179, 8.415, 6.458], [10.972, 9.867, 0.528], [12.942, 1.211, 0.749], [2.115, 0.397, 12.752], [2.035, 5.922, 4.482], [12.524, 4.537, 13.032], [9.467, 7.186, 12.486], [3.998, 6.672, 12.446], [7.639, 11.038, 2.097], [12.588, 4.58, 2.776], [6.792, 5.679, 10.104], [5.934, 9.603, 10.982], [9.188, 3.037, 11.894], [4.583, 2.887, 11.059], [13.651, 12.2, 13.032], [9.614, 10.62, 8.385]], "Sb": [[8.128, 4.962, 7.704], [12.42, 11.367, 6.445], [0.176, 2.266, 6.186], [4.222, 3.415, 6.306], [7.685, 1.5, 5.667], [1.29, 0.041, 4.644], [10.301, 7.783, 2.498], [5.134, 7.901, 5.123], [6.718, 9.028, 7.231], [2.244, 10.23, 5.248], [11.662, 1.342, 4.666], [7.672, 6.308, 5.174], [4.108, 2.458, 1.105], [11.257, 14.092, 7.109], [9.023, 12.117, 4.35], [5.023, 14.209, 8.571], [12.567, 4.852, 7.67], [13.669, 0.651, 8.411], [6.294, 4.477, 3.496], [9.209, 0.562, 3.442], [6.769, 1.767, 14.157], [1.428, 5.765, 0.655], [8.404, 1.263, 9.715], [10.387, 6.612, 8.364], [10.272, 4.32, 4.32], [5.853, 11.594, 6.114], [1.062, 11.567, 0.992], [8.641, 3.551, 2.112], [4.035, 12.303, 3.915], [13.127, 13.686, 3.06], [11.664, 11.213, 3.694], [14.072, 6.614, 9.477], [1.973, 3.5, 8.119], [5.139, 8.957, 13.544], [9.807, 2.518, 7.537], [0.365, 4.165, 11.167], [1.486, 8.556, 7.831], [6.034, 6.901, 1.789], [8.66, 6.212, 0.738], [7.66, 13.427, 7.373], [10.2, 13.698, 12.188], [0.864, 12.31, 6.678], [3.315, 6.546, 6.845], [13.915, 11.433, 10.331], [12.401, 2.865, 9.766], [7.627, 12.374, 12.631], [3.784, 12.681, 11.54], [12.29, 9.02, 10.012]], "Se": [[13.767, 0.613, 12.563], [4.918, 10.713, 2.03], [8.05, 7.999, 10.491], [5.796, 0.655, 11.997], [10.897, 2.751, 14.146], [13.715, 9.455, 1.059], [4.41, 5.235, 0.412], [6.25, 2.563, 8.881], [10.606, 5.171, 11.22], [6.818, 13.759, 1.294], [2.651, 3.414, 4.184], [2.502, 7.509, 2.327], [7.288, 11.667, 10.167], [11.078, 12.47, 10.128], [2.207, 10.526, 10.939], [1.375, 7.263, 12.754], [11.774, 8.478, 12.535], [8.382, 10.157, 13.935], [8.033, 8.714, 3.453], [10.627, 7.946, 6.153], [4.133, 5.404, 10.186], [13.716, 6.555, 4.423], [3.977, 0.775, 6.27], [2.629, 1.5, 9.662], [2.82, 14.225, 1.141], [2.738, 2.943, 13.078], [0.184, 2.876, 2.093], [6.931, 4.374, 12.414], [4.803, 8.668, 8.863], [11.326, 12.501, 0.079], [3.907, 11.86, 7.757], [12.829, 6.27, 0.772]]}}, "structure_relaxed_by_dft": {"cubic_cell_side_angstrom": 14.448, "positions_angstrom": {"In": [[2.616, 9.825, 13.597], [5.706, 0.946, 3.464], [0.343, 8.959, 3.523], [4.897, 12.936, 0.122], [13.337, 8.468, 6.572], [11.115, 9.909, 0.538], [13.499, 1.11, 0.783], [2.39, 0.436, 12.952], [1.778, 5.904, 4.672], [12.601, 4.468, 13.298], [9.622, 7.23, 12.689], [4.023, 6.704, 12.642], [7.824, 11.191, 2.138], [12.457, 4.103, 2.409], [6.52, 6.281, 9.896], [6.231, 9.801, 11.079], [8.761, 3.076, 12.018], [4.711, 3.109, 11.131], [14.031, 12.251, 13.183], [9.732, 10.819, 8.246]], "Sb": [[8.094, 4.966, 7.961], [12.59, 11.313, 6.335], [0.188, 2.134, 6.378], [4.237, 3.355, 6.448], [7.825, 1.625, 5.823], [1.257, 14.415, 4.673], [10.286, 7.748, 2.726], [5.005, 7.94, 5.213], [6.898, 9.213, 6.996], [2.206, 10.277, 5.258], [11.851, 1.354, 4.742], [7.538, 6.358, 5.536], [4.167, 2.706, 1.154], [11.411, 14.315, 7.19], [9.156, 12.408, 4.345], [5.025, 14.384, 8.676], [12.784, 4.922, 7.882], [13.838, 0.548, 8.61], [6.302, 4.659, 3.576], [9.349, 0.693, 3.552], [6.845, 1.977, 14.239], [1.302, 5.799, 0.679], [8.418, 1.252, 9.783], [10.487, 6.497, 8.719], [10.354, 4.928, 4.09], [5.858, 11.84, 6.142], [1.214, 11.529, 0.951], [8.632, 3.848, 2.096], [4.263, 12.751, 3.885], [13.276, 13.894, 3.149], [11.777, 11.433, 3.604], [14.392, 6.628, 9.709], [1.956, 3.491, 8.238], [5.339, 8.984, 13.589], [9.986, 2.459, 7.673], [0.222, 4.29, 11.427], [1.526, 8.884, 7.729], [5.998, 7.162, 2.038], [8.578, 6.458, 0.77], [7.685, 13.671, 7.405], [10.588, 13.777, 12.239], [0.799, 12.368, 6.614], [3.154, 6.674, 7.003], [14.152, 11.372, 10.482], [12.619, 2.869, 9.899], [7.873, 12.713, 12.728], [3.975, 12.808, 11.767], [12.499, 8.897, 10.232]], "Se": [[14.214, 0.49, 12.785], [5.12, 11.036, 2.066], [8.334, 8.165, 10.666], [5.831, 0.792, 12.165], [11.361, 2.587, 0.29], [13.926, 9.56, 1.153], [4.458, 5.444, 0.533], [6.257, 2.523, 8.929], [10.548, 4.974, 11.667], [7.123, 14.186, 1.126], [2.69, 3.449, 4.33], [2.34, 7.418, 2.492], [7.612, 11.845, 10.297], [11.359, 12.394, 10.231], [2.385, 10.674, 11.075], [1.416, 7.391, 13.031], [11.949, 8.461, 12.76], [8.508, 10.524, 14.094], [8.038, 8.862, 3.55], [10.681, 8.098, 6.704], [3.899, 5.602, 10.274], [13.673, 6.714, 4.508], [4.047, 0.754, 6.355], [2.678, 1.627, 9.88], [2.995, 0.094, 1.16], [2.968, 2.997, 13.286], [0.314, 2.892, 2.217], [6.704, 4.705, 12.244], [5.198, 8.726, 8.9], [11.636, 12.574, 14.33], [3.982, 11.972, 7.876], [13.011, 6.209, 0.827]]}}, "structure_as_vasp_had_left_it": {"cubic_cell_side_angstrom": 14.452, "positions_angstrom": {"In": [[2.623, 9.817, 13.603], [5.697, 0.97, 3.477], [0.299, 8.99, 3.53], [4.914, 12.937, 0.084], [13.336, 8.472, 6.592], [11.118, 9.914, 0.541], [13.491, 1.086, 0.767], [2.394, 0.436, 12.906], [1.765, 5.92, 4.672], [12.604, 4.465, 13.302], [9.642, 7.221, 12.693], [4.046, 6.681, 12.661], [7.817, 11.205, 2.127], [12.462, 4.094, 2.416], [6.534, 6.283, 9.911], [6.241, 9.802, 11.093], [8.766, 3.039, 12.081], [4.714, 3.122, 11.144], [14.044, 12.249, 13.174], [9.694, 10.776, 8.284]], "Sb": [[8.114, 4.957, 7.974], [12.585, 11.345, 6.37], [0.195, 2.141, 6.377], [4.247, 3.373, 6.448], [7.834, 1.627, 5.823], [1.277, 14.417, 4.671], [10.288, 7.738, 2.719], [4.998, 7.939, 5.21], [6.912, 9.222, 6.983], [2.202, 10.284, 5.262], [11.874, 1.346, 4.743], [7.56, 6.37, 5.552], [4.111, 2.689, 1.165], [11.426, 14.308, 7.2], [9.159, 12.401, 4.352], [5.022, 14.385, 8.677], [12.798, 4.921, 7.858], [13.861, 0.544, 8.619], [6.309, 4.662, 3.599], [9.363, 0.686, 3.548], [6.824, 1.992, 14.272], [1.308, 5.815, 0.697], [8.409, 1.248, 9.785], [10.504, 6.5, 8.738], [10.358, 4.933, 4.106], [5.874, 11.855, 6.114], [1.221, 11.542, 0.956], [8.636, 3.837, 2.105], [4.242, 12.765, 3.866], [13.296, 13.875, 3.147], [11.793, 11.413, 3.624], [14.407, 6.628, 9.701], [1.962, 3.503, 8.249], [5.357, 8.974, 13.615], [9.988, 2.474, 7.683], [0.23, 4.291, 11.429], [1.538, 8.897, 7.744], [5.99, 7.174, 2.068], [8.565, 6.447, 0.768], [7.71, 13.671, 7.411], [10.612, 13.789, 12.228], [0.812, 12.383, 6.638], [3.151, 6.668, 7.015], [14.142, 11.38, 10.46], [12.625, 2.873, 9.892], [7.879, 12.748, 12.736], [3.97, 12.785, 11.723], [12.496, 8.892, 10.229]], "Se": [[14.205, 0.492, 12.752], [5.103, 11.037, 2.057], [8.367, 8.184, 10.651], [5.815, 0.803, 12.19], [11.346, 2.583, 0.295], [13.932, 9.565, 1.118], [4.425, 5.438, 0.58], [6.256, 2.529, 8.933], [10.548, 4.957, 11.647], [7.13, 14.2, 1.147], [2.691, 3.45, 4.328], [2.328, 7.461, 2.5], [7.602, 11.877, 10.302], [11.364, 12.371, 10.225], [2.388, 10.663, 11.062], [1.42, 7.377, 13.029], [11.982, 8.456, 12.76], [8.509, 10.541, 14.072], [8.031, 8.856, 3.54], [10.666, 8.114, 6.72], [3.891, 5.604, 10.262], [13.65, 6.716, 4.507], [4.057, 0.765, 6.347], [2.689, 1.618, 9.878], [2.981, 0.079, 1.129], [2.943, 3.013, 13.291], [0.327, 2.876, 2.197], [6.702, 4.725, 12.259], [5.214, 8.72, 8.893], [11.638, 12.593, 14.331], [3.989, 11.979, 7.855], [12.998, 6.214, 0.834]]}}, "notes_on_the_results": {"why_null": "Values of youngs_modulus_gpa, bulk_modulus_gpa and shear_modulus_gpa that aren't known to be sound are left out."}, "run_times": ["melt and quench on a learned NEP in LAMMPS, and an anneal on PET-MAD-S 1.6, 6 runs (100 atoms): 718 to 1,054 s each on 4 vCPUs (Intel Xeon).", "r²SCAN+rVV10 relaxation in our DFT code, 6 runs (100 atoms): 172 to 511 s each on 8 vCPUs (AMD EPYC, Intel Xeon).", "r²SCAN optical spectrum and HSE06 levels in our DFT code, 6 runs (100 atoms): 118 to 199 s each on 16 vCPUs (AMD EPYC, Intel Xeon)."]}